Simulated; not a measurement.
{"formula": "C12H6N4", "space_group": "P-1", "property": "spin–orbit splittings at the band edges", "method": {"name": "r²SCAN with spin–orbit coupling", "program": "dft", "known_error": "In our tests on 11 semiconductors with no atom heavier than tellurium, r²SCAN's split-off energies were typically 5% under the measured ones (in Carrier and Wei, arXiv:cond-mat/0403409), while its gaps are usually too narrow, and its spin splittings have had only one test against measurement (Sakano et al., arXiv:1205.3005)."}, "notes": ["The bands, and so the gap, were made self-consistent with spin–orbit coupling, with no atom moved.", "The crystal has an inversion, which with time reversal keeps every level twofold, so no band's spins are split.", "Coordinates of k are in the reciprocal axes of the conventional cell.", "The remaining notes are on the crystal's structure and ground state.", "In a crystal of molecules, the gap in r²SCAN+rVV10 was typically 35 to 45% narrower than by G₀W₀ in our tests."], "structure": {"cell": {"a": 3.67, "b": 5.735, "c": 10.878, "alpha": 94.48, "beta": 95.38, "gamma": 94.54}, "sites": [["C", "2i", 0.0288, 0.3321, 0.2359], ["C", "2i", 0.0267, 0.9619, 0.9353], ["C", "2i", 0.0822, 0.268, 0.1143], ["C", "2i", 0.133, 0.8366, 0.6954], ["C", "2i", 0.2012, 0.7823, 0.5706], ["C", "2i", 0.2342, 0.0634, 0.7527], ["H", "2i", 0.111, 0.5074, 0.2788], ["H", "2i", 0.2091, 0.3919, 0.0578], ["H", "2i", 0.361, 0.1954, 0.7003], ["N", "2i", 0.1828, 0.1243, 0.8692], ["N", "2i", 0.2636, 0.7401, 0.4695]], "relaxed_in": "r²SCAN+rVV10", "starting_structure": "a measured one from the Crystallography Open Database"}, "values": {"r²SCAN_gap_without_the_coupling_eV": 2.87, "r²SCAN_gap_with_the_coupling_eV": 2.87, "valence_top_at": "near k = (0.12, −0.38, 0.07)", "conduction_bottom_at": "zone-boundary point k = (0, 0.5, 0)", "valence_spin_splitting_meV": 0, "valence_spin_splitting_coefficient_α_eV_Å": 0, "conduction_spin_splitting_meV": 0, "conduction_spin_splitting_coefficient_α_eV_Å": 0}, "ground_state": {"method": "r²SCAN+rVV10", "program": "dft", "energy_above_hull_meV_per_atom": 293, "magnetic_order": "none"}, "notes_on_the_results": {"notes": ["Without the coupling, neither edge is a threefold level that lies clear of the other bands, so no split-off energy is given.", "The remaining notes are on the crystal's structure and ground state.", "Its volume ends 5% smaller than in the measured structure from which it began. The calculation leaves out thermal and zero-point expansion."]}, "run_times": {"this_property": ["r²SCAN single point (22 atoms, 40 k-points): 7 s on 4 vCPUs (AMD EPYC).", "r²SCAN single point (22 atoms, 180 k-points): 8 s on 16 vCPUs (AMD EPYC).", "r²SCAN single point with band energies, 2 runs (22 atoms, 40 k-points): 5 s (bands at 39 k-points) and 10 s (bands at 177 k-points) on 16 vCPUs (AMD EPYC).", "r²SCAN single point with band energies (22 atoms, 40 k-points, bands at 15 k-points): 9 s on 4 vCPUs (AMD EPYC).", "r²SCAN+SOC single point with band energies (22 atoms, 40 k-points, with a search for the band edges over many further k-points): 13 s on 16 vCPUs (AMD EPYC).", "Together these used 11 vCPU-minutes."]}}